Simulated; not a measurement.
{"formula": "HgS", "space_group": "F-43m", "property": "vacancy", "of": {"defect": "Hg vacancy", "charge": 0}, "method": {"name": "r²SCAN+rVV10 supercell, relaxed in a fixed cell", "program": "dft", "known_error": "In 25 pure metals the vacancy's energy was 0.3 eV from the measured one on average and up to 1.1 eV off; no alloy or metallic compound was checked, and of magnetic compounds only two oxides, whose O vacancies were 0.3 and 0.9 eV too high."}, "notes": ["It is in a supercell of 54 atoms that repeats every 12.5 Å.", "Its cell was run without spin, so no moment was looked for.", "In the compound the chemical potential of Hg is at most its element's, and wherever it is lower, the vacancy costs less by as much.", "The values leave out spin–orbit coupling.", "The remaining notes are on the crystal's structure and ground state.", "A real form can lie above another if it is made at high pressure or temperature. DFT can also misrank two forms, as r²SCAN puts rutile above anatase, and hcp Co above bcc."], "caution": "The crystal's structure or ground state is in some doubt; see the notes after the results.", "structure": {"cell": {"a": 5.895}, "sites": [["Hg", "4a", 0, 0, 0], ["S", "4c", 0.25, 0.25, 0.25]], "relaxed_in": "r²SCAN+rVV10", "starting_structure": "a measured one from the Crystallography Open Database"}, "values": {"formation_energy_with_its_atom_put_in_its_element_eV": 2.19, "the_same_with_no_atom_moved_eV": 2.85, "element_as": "solid Hg (space group R-3m)", "change_of_net_moment_muB": null}, "ground_state": {"method": "r²SCAN+rVV10", "program": "dft", "energy_above_hull_meV_per_atom": 42, "magnetic_order": "none"}, "notes_on_the_results": {"notes": ["Relaxing moves the nearest atoms: 4 S by 0.12 to 0.77 Å inwards. The only distance that shortens by 0.4 Å or more, to under 3.6 Å, is S–S, from 4.17 to 2.09 Å. Further out, 2 Hg move by 0.8 Å.", "A learned potential (PET-OMat) gave DFT its first guess. It also pushed the atoms around this vacancy to look for other minima, and the lowest that it reached in that way led DFT to the form that counts. Such a search can miss a still lower one. Also relaxed: the same site from its first guess, 0.20 eV higher (its largest move is S's 0.26 Å).", "The remaining notes are on the crystal's structure and ground state.", "The crystal lies 42 meV per atom above another structure of this formula, a measured one (COD 9012082) in space group P3_221.", "The ground state's bands, in r²SCAN+rVV10, touch or overlap only slightly, and that functional can close a real gap."]}, "run_times": {"this_property": ["The learned potential PET-OMat, relaxations of a supercell with a vacancy (53 atoms, 1 defect position): 51 s on 16 vCPUs (AMD EPYC).", "r²SCAN+rVV10 relaxation in a fixed cell, 3 runs (16 k-points): from 20 s (53 atoms, 3 steps) to 78 s (54 atoms, 7 steps) on 16 vCPUs (AMD EPYC), summing to 2.9 min.", "r²SCAN+rVV10 single point, 2 runs (2 atoms): 5 s (432 k-points) and 8 s (15×15×15 k-mesh) on 4 vCPUs (AMD EPYC).", "r²SCAN+rVV10 single point, 3 runs (53 atoms): from 20 s (16 k-points) to 2.5 min (5×5×5 k-mesh) on 16 vCPUs (AMD EPYC), summing to 3.9 min.", "Together these used 2.1 vCPU-hours.", "Its runs, timed or not, include those on the perfect crystal, but not any shared ones behind its element's energy."]}}